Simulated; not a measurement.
{"formula": "Hf3NbZn8", "space_group": "R3m", "property": "magnetic moments under pressure", "method": {"name": "r²SCAN, from cells of slightly less and more volume with the shape and atoms relaxed, at 0 K", "program": "dft", "known_error": "In our tests of r²SCAN on three strongly magnetic metals, the net moment's fall with pressure was within 12% of the measured one in two of them, but three times too small in YFe₂, and in 29 crystals whose d ln m/d ln V was 1 or more, another meta-GGA found no magnetic order in half, and typically differed by a factor of two in the rest."}, "notes": ["The values leave out spin–orbit coupling.", "The remaining notes are on the crystal's structure and ground state.", "r²SCAN can give a metal moments that are too large, or that the real one lacks, and can choose the wrong order."], "values": {"log_moment_slope_with_log_volume": 0.86, "hydrostatic_bulk_modulus_GPa": 129}, "structure": {"cell": {"a": 5.105, "c": 25.142}, "sites": [["Hf", "3a", 0, 0, 0], ["Hf", "3a", 0, 0, 0.1263], ["Hf", "3a", 0, 0, 0.5038], ["Nb", "3a", 0, 0, 0.6285], ["Zn", "3a", 0, 0, 0.3141], ["Zn", "3a", 0, 0, 0.8146], ["Zn", "9b", 0.1674, 0.8326, 0.3972], ["Zn", "9b", 0.1666, 0.8334, 0.8984]], "relaxed_in": "r²SCAN", "starting_structure": "a calculated one, made by putting other elements into a structure from the Materials Project or the Crystallography Open Database and relaxing it with the learned potential PET-OMat"}, "ground_state": {"method": "r²SCAN", "program": "dft", "energy_above_hull_meV_per_atom": 9, "magnetic_order": "antiferromagnetic"}, "notes_on_the_results": {"notes": ["With 2% less and more volume (steps of 0.02 in ln V), and the shape and atoms relaxed, in the same magnetic order, the pressure changes by +2.70 and −2.47 GPa, which is a bulk modulus of 129 GPa. Each 1% of volume changes a by 0.33% and c by 0.35%.", "The integral of the spin density's size, which is 0.29 μB per atom, changes by −1.71% when squeezed and by +1.74% when stretched, so d ln m/d ln V is 0.86."]}, "run_times": {"this_property": ["r²SCAN relaxation in a fixed cell, 5 runs (24 atoms, 256 k-points, spin-polarised): from 41 s (2 steps) to 3.1 min (4 steps) on 16 vCPUs, summing to 6.8 min."]}}